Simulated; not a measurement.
{"formula": "Sc3MgO", "space_group": "Pm-3m", "property": "pair of antisites", "of": {"defect": "Mg and Sc on each other's sites", "charge": 0}, "method": {"name": "r²SCAN supercell, relaxed in a fixed cell", "program": "dft", "known_error": "It wasn't checked against measurement; in our tests larger cells changed it by up to 0.52 eV, and may change it by more where the two atoms aren't neighbours or leave their sites."}, "notes": ["Two nearby atoms of unlike elements, from among Mg and Sc, were exchanged in a supercell of 50 atoms that repeats every 10.0 Å, and all atoms were relaxed in the fixed cell."], "values": {"energy_to_exchange_two_nearby_atoms_eV": 1.83}, "structure": {"cell": {"a": 4.479}, "sites": [["Sc", "3c", 0, 0.5, 0.5], ["Mg", "1a", 0, 0, 0], ["O", "1b", 0.5, 0.5, 0.5]], "relaxed_in": "r²SCAN", "starting_structure": "a calculated one, made by putting other elements into a structure from the Materials Project or the Crystallography Open Database and relaxing it with the learned potential PET-OMat"}, "ground_state": {"method": "r²SCAN", "program": "dft", "energy_above_hull_meV_per_atom": 0, "magnetic_order": "none"}, "notes_on_the_results": {"notes": ["The pair is Mg–Sc (3.17 Å), whose exchange takes 1.83 eV.", "The mean distance to the atoms that were nearest to each site goes from 3.17 to 3.16 Å with Sc on Mg's site (11 Sc and 1 Mg) and from 2.24 to 2.34 Å with Mg on Sc's site (2 O).", "The exchanged atoms' moments: Sc +0.6 μB, against +0.0 on its own site. Each is counted in a sphere whose size follows the atom's shortest bond, so part of a change can come from that. It has a moment of 3.48 μB.", "A learned potential (PET-OMat) gave DFT its first guess, and found no other low minimum by pushing the atoms around this pair, leaving aside any in which it goes back."]}, "run_times": {"this_property": ["The learned potential PET-OMat, relaxations of a supercell with an antisite pair (50 atoms, 1 defect position): 21 s on 16 vCPUs (AMD EPYC).", "r²SCAN relaxation in a fixed cell, 3 runs (50 atoms, 3×3×3 k-mesh, 4 steps): from 75 s to 11 min (spin-polarised) on 16 vCPUs (Intel Xeon), summing to 14 min.", "r²SCAN single point, 2 runs (50 atoms, spin-polarised): 6.5 min (3×3×3 k-mesh) and 30 min (180 k-points) on 16 vCPUs (Intel Xeon).", "r²SCAN single point, 2 runs (5 atoms): 15 s (270 k-points) and 65 s (1,800 k-points) on 4 vCPUs (Intel Xeon).", "Together these used 14 vCPU-hours.", "Its runs, timed or not, include those on the perfect crystal."]}}